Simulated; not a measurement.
{"formula": "Mg2Pd3Si", "space_group": "Cmmm", "property": "plasma frequency and Fermi velocity", "method": {"name": "r²SCAN", "program": "The DFT code and BoltzTraP2 26.3.1", "known_error": "In our tests on 28 metals, its plasma frequencies missed the measured ones by 13% in the median and were mostly too high, most of all in the magnets Fe and FeSn, at 1.7 and 2.6 times the measured."}, "notes": ["BoltzTraP2 interpolated the bands from 1283 irreducible k-points. The sums over the Fermi surface are at 300 K, without spin–orbit coupling. The plasma frequency is Drude's, unscreened. All electrons are taken to have one mean free path λ, which isn't calculated. Correlations that make electrons heavier are left out."], "structure": {"cell": {"a": 4.324, "b": 13.04, "c": 6.401}, "sites": [["Mg", "2a", 0, 0, 0], ["Mg", "2d", 0, 0, 0.5], ["Mg", "4i", 0, 0.334, 0], ["Pd", "4l", 0, 0.5, 0.2641], ["Pd", "8n", 0, 0.1772, 0.2821], ["Si", "4j", 0, 0.3437, 0.5]], "relaxed_in": "r²SCAN", "starting_structure": "a calculated one from the Alexandria database"}, "values": {"plasma_frequency_eV": 5.92, "rms_fermi_velocity_1e5_m_per_s": 7.7, "resistivity_times_mean_free_path_1e-16_ohm_m2": 11.2, "lowest_plasma_frequency_eV": 5.74, "highest_plasma_frequency_eV": 6.08, "resistivity_times_mean_free_path_along_best_axis_1e-16_ohm_m2": 10.4, "resistivity_times_mean_free_path_along_worst_axis_1e-16_ohm_m2": 12.0}, "ground_state": {"method": "r²SCAN", "program": "dft", "energy_above_hull_meV_per_atom": 35, "magnetic_order": "none"}, "notes_on_the_results": {"notes": ["The plasma frequency is 6.08 eV along a, 5.93 along c and 5.74 along b, with a root mean square of 5.92. On their own k-mesh, these sums have 0.34 states per eV and atom at the Fermi level.", "The resistivity times λ is 10.4 × 10⁻¹⁶ Ω m² along a, 11.4 along c and 12.0 along b, with a harmonic mean of 11.2.", "The remaining notes are on the crystal's structure and ground state.", "Another structure of this formula, one built by analogy with a form of Mg₂Ni₃Si, in space group R-3m, lies 28 meV per atom below the crystal."]}, "run_times": {"this_property": ["r²SCAN single point with band energies, 8 runs (12 atoms, 240 k-points): from 13 s (bands at 88 k-points) to 30 s (bands at 320 k-points) on 16 vCPUs (Intel Xeon), summing to 3.2 min.", "BoltzTraP2, band interpolation and Boltzmann transport, 4 runs (12 atoms, 7 bands): from 9 s (88 irreducible k-points) to 17 s (1,283 irreducible k-points) on 4 vCPUs (Intel Xeon), summing to 47 s.", "Together these used 54 vCPU-minutes."]}}